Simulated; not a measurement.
{"formula": "Ga3PSe3", "space_group": "Pmn2_1", "property": "electronic permittivity and Born charges", "method": {"name": "HSE06 perturbation theory, with the ions held, on the structure from r²SCAN", "program": "dft", "known_error": "In our tests of HSE06 on 19 crystals without moments, the electronic permittivity was typically 2% from the measured one, and at worst 35% too low."}, "notes": ["The structure's stability wasn't tested in HSE06.", "The remaining notes are on the crystal's structure and ground state.", "The gap in r²SCAN is typically 20 to 30% too narrow, by our tests."], "caution": "Some of these results are doubtful; see the notes after them.", "values": {"electronic_permittivity": null, "refractive_index": null, "principal_refractive_indices": null, "birefringence": null, "reflectance_below_the_gap": null, "electronic_polarisability_Å3_per_formula_unit": null, "electronic_permittivity_tensor": null, "born_charges_e": null}, "structure": {"cell": {"a": 3.86, "b": 15.504, "c": 5.553}, "sites": [["Ga", "2a", 0, 0.0587, 0], ["Ga", "2a", 0, 0.5683, 0.0077], ["Ga", "2a", 0, 0.8108, 0.0114], ["P", "2a", 0, 0.9368, 0.2537], ["Se", "2a", 0, 0.1916, 0.2349], ["Se", "2a", 0, 0.4329, 0.2329], ["Se", "2a", 0, 0.6889, 0.2604]], "relaxed_in": "r²SCAN", "starting_structure": "a calculated one, made by putting other elements into a structure from the Materials Project or the Crystallography Open Database and relaxing it with the learned potential PET-OMat"}, "ground_state": {"method": "r²SCAN", "program": "dft", "energy_above_hull_meV_per_atom": 6, "magnetic_order": "none"}, "notes_on_the_results": {"notes": ["Those differ slightly, which adds to the error of any difference between the runs, and can by itself fail a check.", "The numbers that follow are only as calculated, and are too unsure to count as results. The response to a field didn't converge with the k-points of our usual mesh, and no finer one was run.", "Electronic permittivity ε∞, with the ions held: 6.97 along a, 6.97 along b and 6.79 along c, with a mean of 6.91. Well below the gap and above the vibrations, the mean gives a refractive index of 2.629, and the birefringence is 0.035.", "Born charges in e, as means over directions, with their range over an element's sites: Ga +2.23 to +2.75, P −2.04, Se −1.93 to −1.67.", "Where the gap without exact exchange is narrow or closed, as it is here, HSE06's electronic permittivity can be far off."]}, "run_times": {"this_property": ["HSE06 single point (14 atoms, 24 k-points): 37 s on 16 vCPUs (AMD EPYC).", "HSE06 DFPT permittivity and Born charges with their ground state (14 atoms, 24 k-points): 14 min on 32 vCPUs (Intel Xeon).", "r²SCAN DFPT permittivity and Born charges with their ground state (14 atoms, 24 k-points): 94 s on 16 vCPUs (AMD EPYC).", "r²SCAN DFPT permittivity and Born charges with their ground state (14 atoms, 70 k-points, 240-point k-mesh for the density and further k-points of its own for the field's response): 2.3 min on 16 vCPUs (AMD EPYC).", "Together these used 8.9 vCPU-hours."]}}